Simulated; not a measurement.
{"step": "CH* → C* + H*", "face": "Ru(10-11)", "about": "Part of a network of reactions for the thermal atomic layer deposition of Ru on itself. The slab was cut from the crystal at rev-vdW-DF2's lattice (a = 2.711, c = 4.276 Å), and is 6.5 Å thick, with its lowest 50% of atoms held. In rev-vdW-DF2 its surface energy is 10% above that of the lowest face that was tried, (0001). In rev-vdW-DF2's tests of this slab with Cl, CO and an adatom, a finer k-mesh than the energies' moved an energy of adsorption by up to 0.02 eV (1.0%), a wider cell (where the site was the same) by 0.008 eV (0.4%), and more held layers by 0.09 eV (4.8%), where the percentages are of those energies' mean size.", "method": "Plane-wave PAW DFT in our DFT code. rev-vdW-DF2 made the structures and vibrations, from starts that learned potentials proposed, and r²SCAN+rVV10, optB88-vdW and RPBE are single points on those structures. optB88-vdW is close kin to rev-vdW-DF2, so their agreement shows little, and RPBE has no dispersion, so it binds large fragments too weakly. A star marks what is adsorbed. Each fragment is alone in its cell on a clean face, where a film that grows is crowded and rough. Energies are electronic, with no zero-point energy unless they say so. The slab is Ru56, with its lowest 28 atoms held, in a cell of 0.93 nm² by 22.5 Å, with a dipole correction. Its k-mesh is 2×2 shifted for structures and 3×3 for energies, which are extrapolated from a Gaussian smearing of 0.2 eV. Each energy had a search for lower electronic states. rev-vdW-DF2's also tested for a magnet, and the other methods have spin only where it found one. Wavenumbers are with the slab held still, so by the reduced mass the stretch of a bond to one of its atoms is too low, by up to about half where that atom is much the lighter. Reactants and products are each at their lowest found, and apart, from runs that aren't among those timed here. Atoms count as bonded within 1.22 times the sum of their covalent radii plus 0.1 Å, and hollows of different stacking aren't told apart.", "search": "The learned potential PET-MAD began 18 scans and 40 guesses with the bonds half made, and refined the lowest, which it also tried at 24 other places. Another learned potential climbed from 32 copies of the lowest tops. DFT tried 4 of the lowest paths, and a lower one may exist. Moves between sites and conformers are taken to be faster than the step. One calculator jumped between all these structures, which is the likely cause of any warning on its trajectory's energy.", "known_errors": ["Against 15 barriers of small molecules on Ru, Rh, Ir and NiAl, derived from measurements (three are those of functionals that match molecular beams, one of them RPBE), the mean absolute error was 0.41 eV (46% of the mean size) in rev-vdW-DF2, 0.50 (55%) in r²SCAN+rVV10, 0.35 (39%) in optB88-vdW and 0.16 (18%) in RPBE. On average rev-vdW-DF2 put the 7 from the gas 0.56 eV (77%) too low, the 5 splittings on the surface 0.29 eV (31%) too low and the 3 recombinations 0.28 eV (22%) too high. In rev-vdW-DF2, 29 differences between them of over 0.2 eV (0.87 on average) were 58% off, and 86% had the right sign. So rev-vdW-DF2 missed our pass mark (0.2 eV and 25%, with differences under 50% off and 85% right in sign). RPBE met it. Trends between faces are barely tested. No measured case had a halogen, a precursor or a large ligand, or was on Mo or a silicide.", "A random 162 steps were searched again on PET-MAD alone, about three times as hard and from another seed. In rev-vdW-DF2 its top was over 0.1 eV lower (about 14% of a typical barrier) in 24, and that much higher in 11. Only 10 of the lower ones were converged saddles that lead to the products, and those were at most 0.5 eV lower.", "As a test of the program alone, VASP made r²SCAN+rVV10 single points on the same structures for 1099 steps of smaller fragments without spin. Its barriers differed from our DFT code's by a mean 0.004 eV (0.6% of their mean size), and by at most 0.03."], "outcome": "The top is a saddle that was converged on DFT's forces, with a negative curvature along its mode. DFT relaxations from its two sides gave the structures before and after it. Those could stop at 0.05 eV/Å, so either may be a shelf and no true minimum.", "top_above_the_reactants_eV": {"rev-vdW-DF2": 0.9, "r²SCAN+rVV10": 0.88, "optB88-vdW": 1.01, "RPBE": 0.97, "range": "0.13 eV, 14% of their mean size (0.13 eV without RPBE)"}, "reaction_energy_eV": {"rev-vdW-DF2": -0.12, "r²SCAN+rVV10": -0.23, "optB88-vdW": -0.03, "RPBE": -0.03, "range": "0.20 eV, 195% of their mean size (0.20 eV without RPBE)", "signs": "too near zero to tell"}, "rates": {"about": "By transition-state theory, at kT/h over the highest in free energy of the top and the two sides, with no tunnelling, diffusion or count of equivalent paths. Where two fragments meet, a constant is per site, and is to be multiplied by both coverages. The adsorbate's atoms vibrate harmonically on a rigid slab, with imaginary modes and those under 50 cm⁻¹ raised to that, which understates the entropy of what is loosely bound.", "°C": [200, 300, 400], "forward": {"rev-vdW-DF2_zero_point_change_to_the_top_eV": -0.16, "rev-vdW-DF2_prefactor_over_the_top_at_300_°C_per_s": "1.2e+13", "log10_rate_constant_per_s": {"rev-vdW-DF2": [5.1, 6.6, 7.6], "r²SCAN+rVV10": [5.3, 6.8, 7.8], "optB88-vdW": [4.0, 5.7, 6.8], "RPBE": [4.4, 6.0, 7.1], "range": [1.3, 1.1, 1.0], "range_without_RPBE": [1.3, 1.1, 1.0]}}, "backward": {"rev-vdW-DF2_zero_point_change_to_the_top_eV": -0.07, "rev-vdW-DF2_prefactor_over_the_top_at_300_°C_per_s": "1.3e+13", "log10_rate_constant_per_s": {"rev-vdW-DF2": [2.9, 4.7, 6.0], "r²SCAN+rVV10": [2.0, 4.0, 5.4], "optB88-vdW": [2.7, 4.6, 5.9], "RPBE": [3.1, 4.9, 6.2], "range": [1.1, 0.9, 0.8], "range_without_RPBE": [0.9, 0.7, 0.6]}}}, "in_rev-vdW-DF2": {"apart": {"CH*": "C to 4 Ru", "C*": "C to 5 Ru", "H*": "H to 3 Ru"}, "along_the_path": {"before": {"eV_against_the_top_on_the_structures_mesh": -0.9, "parting_C1–H2_Å": 1.11, "bonded": "C to 4 Ru"}, "top": {"eV_against_the_top_on_the_structures_mesh": 0.0, "parting_C1–H2_Å": 1.47, "bonded": "C to 5 Ru; H to 2 Ru"}, "after": {"eV_against_the_top_on_the_structures_mesh": -0.63, "parting_C1–H2_Å": 2.38, "bonded": "C to 5 Ru; H to 1 Ru"}}, "at_the_top": {"bonds_to_the_slab_Å": {"C1–Ru(s)": [2.02, 2.02, 2.07, 2.08, 2.52], "H2–Ru(s)": [1.92, 1.93]}, "bader_charge_e": -0.74, "bader_charges_e": {"C1": -0.73, "H2": -0.01}, "work_function_eV": {"clean": 5.2, "with_it": 5.19}, "d_band_centre_of_the_bonded_atoms_when_clean_eV": -1.47, "largest_move_of_a_slab_atom_Å": 0.07, "wavenumbers_cm-1": "932i 342 432 468 564 1206", "structure_Å": "C1 0.00 0.00 0.53; H2 1.35 0.00 1.10; Ru(s) -0.23 0.00 -1.97; Ru(s) 1.34 -1.38 -0.24; Ru(s) 1.34 1.39 -0.24; Ru(s) -1.36 1.41 0.05; Ru(s) -1.36 -1.40 0.05"}}, "run_times": ["a search for a fragment's poses with the learned potential PET-MAD (58 atoms): 87 s on 16 vCPUs (Intel Xeon).", "a search for a step's saddles with the learned potential PET-MAD (58 atoms): 729 s on 16 vCPUs (Intel Xeon).", "rev-vdW-DF2 search for a saddle and its ends in our DFT code, with the learned potential PET-MAD choosing the steps, 2 runs (58 atoms): 262 to 729 s each on 16 vCPUs (AMD EPYC, Intel Xeon).", "rev-vdW-DF2 relaxation of a slab in our DFT code (56 atoms): 27 s on 16 vCPUs (AMD EPYC).", "rev-vdW-DF2 single point on a slab in our DFT code, with a search for lower electronic states, 3 runs (56 to 58 atoms): 19 to 218 s each on 16 vCPUs (AMD EPYC, Intel Xeon).", "r²SCAN+rVV10 single point on a slab in our DFT code, with a search for lower electronic states, 2 runs (56 to 58 atoms): 134 to 321 s each on 16 vCPUs (AMD EPYC, Intel Xeon).", "optB88-vdW single point on a slab in our DFT code, with a search for lower electronic states, 2 runs (56 to 58 atoms): 45 to 91 s each on 16 vCPUs (AMD EPYC, Intel Xeon).", "RPBE single point on a slab in our DFT code, with a search for lower electronic states, 2 runs (56 to 58 atoms): 36 to 65 s each on 16 vCPUs (AMD EPYC, Intel Xeon).", "searches for saddles and their ends with a learned potential, and not DFT (58 atoms): 11 s on one shared H100.", "rev-vdW-DF2 force constants of an adsorbate by finite differences in our DFT code (58 atoms): 145 s on 16 vCPUs (AMD EPYC)."]}